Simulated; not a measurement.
{"formula": "YAgSnS4", "space_group": "Imma", "property": "band gap under pressure", "method": {"name": "r²SCAN, from cells of slightly less and more volume with the shape and atoms relaxed, at 0 K", "program": "dft", "known_error": "In our tests of r²SCAN on nine mostly stiff crystals without moments, the gap's dE/d ln V was on average 1.0 eV from the measured one and its dE/dP 7 meV per GPa, though a soft crystal's error per GPa can be many times that."}, "notes": ["The slopes leave out spin–orbit coupling, which can change them.", "The remaining notes are on the crystal's structure and ground state.", "r²SCAN puts Cu's and Ag's filled d levels too high, so such a compound's gap is typically 0.6 to 1.1 eV too narrow, and can close."], "values": {"gap_slope_with_pressure_meV_per_GPa": 21.9, "gap_slope_with_log_volume_eV": -1.39, "least_direct_gap_slope_with_log_volume_eV": -1.39, "hydrostatic_bulk_modulus_GPa": 63.2}, "structure": {"cell": {"a": 7.694, "b": 7.899, "c": 11.025}, "sites": [["Ag", "4e", 0, 0.25, 0.6232], ["Y", "4a", 0, 0, 0], ["Sn", "4c", 0.25, 0.25, 0.25], ["S", "8h", 0, 0.0246, 0.2505], ["S", "8i", 0.2409, 0.25, 0.0178]], "relaxed_in": "r²SCAN", "starting_structure": "a calculated one from the Alexandria database"}, "ground_state": {"method": "r²SCAN", "program": "dft", "energy_above_hull_meV_per_atom": 21, "band_gap_eV": 0.37, "band_gap_with_spin_orbit_eV": 0.37, "magnetic_order": "none"}, "notes_on_the_results": {"notes": ["With 1% less and more volume (steps of 0.01 in ln V), and the shape and atoms relaxed, the pressure changes by +0.65 and −0.62 GPa, which is a bulk modulus of 63.2 GPa. Each 1% of volume changes a by 0.33%, b by 0.33% and c by 0.34%.", "The r²SCAN gap changes by +14 meV when squeezed and by −14 meV when stretched, so dE/d ln V is −1.39 eV and dE/dP is 21.9 meV per GPa.", "The gap stays direct, so the least direct gap has nearly the same slope."]}, "run_times": {"this_property": ["r²SCAN relaxation in a fixed cell, 8 runs (14 atoms, 5×5×5 k-mesh): from 8 s (1 step) to 16 s (4 steps) on 16 vCPUs (AMD EPYC), summing to 94 s.", "r²SCAN single point with band energies, 2 runs (14 atoms, 4×4×4 k-mesh, bands at 18 k-points): 16 to 17 s each on 4 vCPUs (AMD EPYC).", "r²SCAN single point with band energies (14 atoms, 4×4×4 k-mesh, bands at 40 k-points): 8 s on 16 vCPUs (AMD EPYC).", "Together these used 29 vCPU-minutes."]}}